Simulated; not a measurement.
{"formula": "Cs3La2TbSe6", "space_group": "C2/m", "property": "electric field gradients and quadrupole couplings", "method": {"name": "r²SCAN+rVV10", "program": "our DFT code", "known_error": "In our tests on 74 crystals, 83 quadrupole couplings of various elements lay typically 10% from the measured ones, and within 25% four times in five, though small ones can be far off."}, "notes": ["The gradients are for atoms at rest. Vzz is the tensor's principal value of largest size. A coupling is the size of eQVzz/h, for the isotope's tabulated quadrupole moment Q (Stone, IAEA, INDC(NDS)-0833, 2021). A site's number counts its element's sites in the structure's order.", "Any hyperfine field from the 4f moments of Tb is left out.", "The remaining notes are on the crystal's structure and ground state.", "Tb is calculated as trivalent, with its 4f electrons held in the core, so their moment and levels are left out. Its PAW file is pslibrary's, regenerated with an added f projector that was set by agreement with VASP.", "The gap in r²SCAN+rVV10 is usually too narrow, but the 4f levels that are left out, above all Pr's and Tb's, can really lie inside a wide gap, and make the real one narrower still."], "values": {"sites": {"Cs1": {"Vzz_1e21_V_per_m2": -12.8, "asymmetry": 0.0, "isotope": "133Cs", "quadrupole_coupling_size_MHz": 1.07, "highest_NQR_line_MHz": 0.228}, "Cs2": {"Vzz_1e21_V_per_m2": -12.7, "asymmetry": 0.02, "isotope": "133Cs", "quadrupole_coupling_size_MHz": 1.05, "highest_NQR_line_MHz": 0.225}, "La": {"Vzz_1e21_V_per_m2": 4.93, "asymmetry": 0.03, "Vzz_axis": "at 58° to its shortest bond (to Se)", "isotope": "139La", "quadrupole_coupling_size_MHz": 24.6, "highest_NQR_line_MHz": 5.26}, "Tb": {"Vzz_1e21_V_per_m2": null}, "Se1": {"Vzz_1e21_V_per_m2": 1.85, "asymmetry": 0.33}, "Se2": {"Vzz_1e21_V_per_m2": 1.81, "asymmetry": 0.27}}}, "structure": {"cell": {"a": 7.581, "b": 13.128, "c": 8.7, "beta": 106.89}, "sites": [["Cs", "2a", 0, 0, 0], ["Cs", "4g", 0, 0.3311, 0], ["La", "4h", 0, 0.1665, 0.5], ["Tb", "2d", 0, 0.5, 0.5], ["Se", "4i", 0.2421, 0, 0.6918], ["Se", "8j", 0.2246, 0.339, 0.6908]], "relaxed_in": "r²SCAN+rVV10", "starting_structure": "a calculated one from the Alexandria database"}, "ground_state": {"method": "r²SCAN+rVV10", "program": "our DFT code", "energy_above_hull_meV_per_atom": 6, "magnetic_order_without_4f_moments": "none"}, "notes_on_the_results": {"notes": ["In 10²¹ V/m², Vzz comes out as +2.52 (asymmetry 0.10) at Tb. That isn't given as a value, since the 4f electrons are frozen as a round shell, which leaves out their own gradient."]}, "run_times": {"this_property": ["Our DFT code, r²SCAN+rVV10 single point with electric field gradients (12 atoms, 100 k-points): 17 s on 16 vCPUs (Intel Xeon)."]}}